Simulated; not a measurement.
{"formula": "Ba3GeP4", "space_group": "Pnma", "property": "orbital make-up of the electronic states", "method": {"name": "r²SCAN+rVV10, with Löwdin's projections of the states", "program": "our DFT code", "known_error": "In our tests on 61 crystals, our DFT code and VASP agreed within 0.05 eV on a centre and 1 point on a share nine times in ten, but another choice of orbitals often changes a share by 10 to 60% of itself, and typically moves a centre by 0.1 eV, or by 0.3 for an early metal's d and 0.7 for a metal's p."}, "notes": ["Our DFT code projects the states on free atoms' orbitals, made orthogonal by Löwdin's method, and our own script averages over energy, so counts and shares are approximate.", "A shell's centre is the mean energy of the middle 80% of its filled states, over all its element's atoms, and its marks are the means around their 10% and 90% points. Its count includes its share of the bonds, so a formally empty shell has one too.", "Energies are from the valence-band top, and states are counted down to −17 eV. A shell may have gaps between its marks, so its centre is a mean and needn't be a level. Weight in a distant band can pull a mark far out, and the centre too.", "The shares of the highest filled and the lowest empty state are means over any states that are degenerate with them. Those within 0.3 eV can differ, since a flatter band nearby can outweigh that state.", "The rest of the states lies in shells that aren't named, such as most elements' outer s, or in no orbital, as between the atoms. Most metals' empty p shells aren't projected on, so their neighbours' counts and shares take in part of that weight.", "The empty d shell of Ba is projected on for the shares, and not for the counts.", "The d shell of Ba is wide enough to take in part of the neighbours' states, so its weight in the filled states can be too high.", "These states are calculated without spin–orbit coupling, which would split Ba 5p."], "caution": "The crystal's structure or ground state is in some doubt; see the notes after the results.", "structure": {"cell": {"a": 8.4, "b": 10.746, "c": 9.874}, "sites": [["Ba", "4c", 0.1654, 0.25, 0.0894], ["Ba", "8d", 0.0387, 0.5465, 0.3133], ["Ge", "4c", 0.2733, 0.25, 0.5518], ["P", "4c", 0.0498, 0.25, 0.4169], ["P", "4c", 0.208, 0.25, 0.7749], ["P", "8d", 0.1193, 0.5428, 0.9734]], "relaxed_in": "r²SCAN+rVV10", "starting_structure": "a calculated one from the Alexandria database"}, "values": {"filled_shells": {"Ba 5p": {"electrons_per_atom": 6.0, "centre_eV": -12.94, "lower_mark_eV": -13.5, "upper_mark_eV": -11.8}, "Ge 4s": {"electrons_per_atom": 1.3, "centre_eV": -9.14, "lower_mark_eV": -12.4, "upper_mark_eV": -4.7}, "Ge 4p": {"electrons_per_atom": 2.5, "centre_eV": null, "lower_mark_eV": null, "upper_mark_eV": -1.7}, "P 3p": {"electrons_per_atom": 4.3, "centre_eV": -1.82, "lower_mark_eV": -5.9, "upper_mark_eV": -0.4}}, "shares_within_0.3_eV_of_the_valence_band_top_percent": {"P 3p": 78, "Ba 5d": 16, "Ge 4p": 1, "the rest": 5}, "shares_within_0.3_eV_of_the_conduction_band_bottom_percent": {"P 3p": 40, "Ba 5d": 19, "Ge 4s": 17, "Ge 4p": 13, "the rest": 12}, "shares_of_the_highest_filled_state_percent": {"P 3p": 79, "Ba 5d": 15, "Ge 4p": 2, "the rest": 4}, "shares_of_the_lowest_empty_state_percent": {"P 3p": 38, "Ba 5d": 22, "Ge 4s": 18, "Ge 4p": 11, "the rest": 10}}, "ground_state": {"method": "r²SCAN+rVV10", "program": "our DFT code", "energy_above_hull_meV_per_atom": 37, "magnetic_order": "none"}, "notes_on_the_results": {"notes": ["Part of Ge 4p lies far down, among the s bands, which pull its lower mark down to −10.2 eV, and can pull its centre too, which comes out at −4.73 eV, so neither is given as a value.", "The highest energy at which Ba 5p holds most of the states is −12.53 eV, and the next band begins 0.50 eV above that.", "The remaining notes are on the crystal's structure and ground state.", "At its size, the gap in r²SCAN+rVV10 is typically 20 to 40% too narrow, by our tests, and can be under half the real one."]}, "run_times": {"this_property": ["Our DFT code, r²SCAN+rVV10 single point with density of states, 2 runs (32 atoms, 36 k-points, 252-point k-mesh for the density of states): 97 s to 2.0 min each on 16 vCPUs (AMD EPYC).", "Of these, the runs added for the analysis of the shells (methods run: r²SCAN+rVV10) used 26 vCPU-minutes.", "Of these, the runs added for the analysis of the band edges (methods run: r²SCAN+rVV10) used 32 vCPU-minutes.", "A calculation may also rest on runs that weren't added for it."]}}